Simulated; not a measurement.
{"formula": "RbCaH3", "space_group": "Pm-3m", "property": "Seebeck coefficient against doping and temperature", "of": {"carriers": "electrons"}, "method": {"name": "Boltzmann equation at a constant relaxation time, on r²SCAN's bands with spin–orbit coupling", "program": "The DFT code and BoltzTraP2 26.3.1", "known_error": "In our only tests with gaps over 1 eV in r²SCAN, on three oxides and TiCoSb, whose gaps reach 2.2 eV, it fell short of all 14 measured coefficients, typically by a third."}, "notes": ["BoltzTraP2 interpolated the bands from 77 k-points that symmetry leaves distinct, and misses further points near the edges by about 1 meV.", "Each mass is that of one parabolic band with as many electrons and the same conductivity or Seebeck coefficient.", "While one sign of carrier conducts, the coefficient depends on how the relaxation time changes with energy, and not on its length. The second set of values has scattering in proportion to the density of states, which in doped crystals missed measurements by more, nearly always falling short, and sometimes had the wrong sign.", "The highest power factor is sought among the dopings of 10¹⁷ to 10²¹ per cm³ that give the coefficient the carriers' own sign, and leave the Fermi level within 0.5 eV of the gap.", "Doping only moves the Fermi level in the static crystal's bands, which is crude at 10²¹ per cm³. Phonon drag and polarons are left out, and whether the crystal can be so doped or so heated isn't calculated.", "The remaining notes are on the crystal's structure and ground state.", "The gap in r²SCAN is typically 20 to 30% too narrow, by our tests."], "structure": {"cell": {"a": 4.515}, "sites": [["Rb", "1a", 0, 0, 0], ["Ca", "1b", 0.5, 0.5, 0.5], ["H", "3c", 0, 0.5, 0.5]], "relaxed_in": "r²SCAN", "starting_structure": "a measured one from the Crystallography Open Database"}, "values": {"net_doping_per_cm3": [1e+18, 1e+19, 1e+20, 1e+21], "seebeck_coefficient_microvolt_per_K": {"300 K": [-505, -309, -132, -34], "600 K": [-596, -398, -208, -67], "900 K": [-650, -452, -258, -97]}, "seebeck_coefficient_with_scattering_by_density_of_states_microvolt_per_K": {"300 K": [-455, -261, -96, -17], "600 K": [-546, -348, -163, -36], "900 K": [-597, -400, -208, -56]}, "conductivity_over_relaxation_time_1e18_per_ohm_m_s": {"300 K": [0.054, 0.53, 5.2, 46], "600 K": [0.052, 0.52, 5.1, 46], "900 K": [0.05, 0.5, 4.9, 45]}, "fermi_level_above_the_conduction_band_bottom_eV": {"300 K": [-0.09, -0.02, 0.06, 0.31], "600 K": [-0.23, -0.11, 0.03, 0.3], "900 K": [-0.39, -0.21, -0.02, 0.28]}, "conductivity_mass_in_electron_masses": {"300 K": [0.53, 0.53, 0.54, 0.61], "600 K": [0.55, 0.55, 0.55, 0.62], "900 K": [0.57, 0.57, 0.57, 0.63]}, "seebeck_mass_in_electron_masses": {"300 K": [1.1, 1.1, 1.1, 1.1], "600 K": [1.1, 1.1, 1.1, 1.2], "900 K": [1.1, 1.1, 1.1, 1.2]}, "highest_power_factor_over_relaxation_time_1e10_W_per_m_K2_s": {"300 K": 9.1, "600 K": 25, "900 K": 45}, "doping_at_that_power_factor_per_cm3": {"300 K": 1e+20, "600 K": 3e+20, "900 K": 5e+20}, "seebeck_coefficient_at_that_power_factor_microvolt_per_K": {"300 K": -129, "600 K": -134, "900 K": -138}, "gap_of_these_bands_eV": 3.76}, "ground_state": {"method": "r²SCAN", "program": "dft", "energy_above_hull_meV_per_atom": 9, "magnetic_order": "none"}, "notes_on_the_results": {"notes": ["The bands have a gap of 3.76 eV, against a gap of 3.77 eV without spin–orbit coupling.", "Within 0.3 eV of their bottom, the conduction bands have minima at M (3 valleys). Valleys with a barrier of under 15 meV between them count as one."]}, "run_times": {"this_property": ["r²SCAN+SOC single point with band energies, 3 runs (5 atoms, 5×5×5 k-mesh): from 8 s (bands at 21 k-points) to 10 s (bands at 48 k-points) on 4 vCPUs (AMD EPYC), summing to 28 s.", "BoltzTraP2, band interpolation and Boltzmann transport (5 atoms, 4 bands, 77 irreducible k-points): 6 s on 4 vCPUs (AMD EPYC).", "BoltzTraP2, band interpolation and search for valleys (5 atoms, 4 bands, 77 irreducible k-points): 3 s on 4 vCPUs (AMD EPYC).", "Together these used 2.5 vCPU-minutes."]}}